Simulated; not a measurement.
{"material": "amorphous SiO₂/largely crystalline HfO₂ with an oxide layer of Tl", "family": "dipole layers between amorphous silica and largely crystalline hafnia", "design": {"dopant": "Tl", "codopant": null, "share": 50}, "added_cations_1e14_per_cm2": {"Tl": 7.26}, "method": "Learned potentials made this structure. NEP89 quenched the two films, and PET-MAD relaxed them, and then, with every mass set to 25 u, melted the middle of the stack at 5000 K, held it at 3200 K for 4.5 ps, cooled it to 1400 K in 9 ps and then to 100 K, and relaxed it. r²SCAN at 500 eV (PAW, Γ point, dipole correction) then relaxed it for up to 12 steps, towards 0.12 eV/Å. Atoms tagged 0 stayed where the potentials put them, and those tagged 2 moved as one body. The undoped stacks' and crystalline oxides' values were calculated beforehand in the DFT code, with the same PAW files. A threshold shift is the vacuum step of a blank, which is the same stack with a layer of HfO₂, less this stack's.", "check_against_measurements": "This method missed its check: for six elements, differences between mean shifts were 0.32 V off, where 0.25 was allowed and predicting no change gives 0.44. That supports a large change's direction, and not its size. The other quantities are unchecked. No measured shift was compared for Tl.", "limits": "There is no silicon channel, gate metal or fixed charge, and the layer was put at the interface by hand. The potentials have no explicit long-range electrostatics. PET-MAD's energies favour large dipoles more than r²SCAN's do, so it probably exaggerates differences between layers. The slab's free faces can set its gap. The melt's height is fixed by an assumed volume for each oxide, which the added thickness mostly repeats.", "note": "This is one small glass. Its step scatters from glass to glass by 0.6 to 1.2 V, depending on the layer, so only the mean of many is a prediction. A state's shares are as the DFT code divides it among the atoms, and another division would give other shares.", "zero_of_the_shifts": "The blank only adds HfO₂ to HfO₂, which should shift nothing, yet its vacuum step lies 0.26 ± 0.05 V from that of the stack with no layer, for an unknown cause. So the zero of these shifts is unsure by about that much, and those from the blank were mostly more negative than the measured ones.", "threshold_shift_of_all_cells_V": {"mean": -1.111, "standard_error": 0.082, "cells": 122, "mean_from_the_stack_with_no_layer": -0.859}, "r2SCAN": {"vacuum_step_hafnia_less_silica_eV": -0.856, "slab_gap_eV": 2.742, "highest_filled_state_shares": {"Si": 0.03, "O": 0.49, "Hf": 0.01, "Tl": 0.47}, "lowest_empty_state_shares": {"Si": 0.01, "O": 0.33, "Hf": 0.08, "Tl": 0.58}, "threshold_shift_V": -0.927, "largest_force_left_eV_per_angstrom": 0.051, "dopants": {"Tl": {"effective_coordination_number": 3.64, "oxygen_bond_angstrom": 2.676, "share_of_its_oxygens_on_Si": 0.71, "share_of_its_oxygens_on_Hf": 0.42}}, "Si_O_Si_bridges": 42, "oxygens_on_one_Si": 12, "O_O_bonds": 0}, "structure_from_the_learned_potentials": {"cell_angstrom": [10.5, 10.5, 29.0], "elements": "Si Si Si O O Si O Si O O O O O Si O Si O Si O O O Si O O Si O O O O O Si Si Si O Si Si O Si O O O O Si O Si O O O O O Si Si O O O Si Si O O O Si O O Si O O O O O O O O O O Hf O Hf Hf Hf O O Hf O O O O O O Hf Hf O Hf Hf O O Hf Hf O O Hf Hf Hf O O O Hf O Hf O Hf Hf O O O O O Hf O O Hf O O O O O O O O O O Hf O O O O O Hf O O Hf O O O Hf Tl Tl Tl Tl O Tl O O Tl O Tl Tl", "tags": "011111111000010101011101111100100011001111100111110000000001000010010111211122221121122112212122121221212111221211121122111121211211222121222221111111111111", "positions_angstrom": [[6.223, 4.49, 6.456], [6.446, 4.404, 9.578], [7.391, 1.988, 11.406], [3.57, 2.888, 11.891], [7.552, 6.877, 17.435], [1.827, 5.967, 9.824], [1.117, 5.032, 8.765], [10.173, 9.544, 15.662], [0.826, 7.065, 10.58], [4.187, 0.811, 5.805], [7.568, 8.087, 5.907], [6.368, 3.982, 7.983], [7.666, 4.291, 5.708], [6.889, 8.209, 14.174], [9.73, 7.758, 7.388], [4.432, 1.474, 11.894], [4.166, 2.169, 7.999], [8.147, 0.589, 13.994], [9.373, 4.705, 7.642], [8.407, 1.569, 12.637], [6.125, 7.424, 12.996], [4.703, 6.925, 12.387], [4.89, 8.663, 6.26], [3.954, 0.544, 13.062], [6.152, 7.64, 17.106], [4.89, 7.208, 10.772], [6.958, 5.952, 9.904], [6.703, 8.962, 10.426], [3.679, 10.112, 8.098], [10.27, 10.38, 7.115], [7.207, 10.143, 9.381], [9.988, 9.17, 8.129], [6.169, 7.696, 6.716], [6.127, 0.39, 8.28], [6.225, 7.468, 9.9], [3.95, 4.356, 11.317], [9.416, 6.224, 5.358], [9.2, 7.764, 5.853], [9.952, 3.45, 10.083], [2.546, 5.042, 10.938], [3.437, 7.458, 13.144], [0.875, 10.346, 16.366], [1.795, 8.319, 9.937], [8.571, 9.499, 8.806], [10.389, 3.931, 8.654], [8.203, 7.355, 14.495], [7.661, 0.894, 10.281], [7.326, 3.446, 10.607], [2.742, 7.167, 9.186], [9.599, 10.42, 14.396], [9.216, 4.729, 6.012], [3.746, 9.859, 6.478], [6.428, 7.874, 8.339], [5.076, 3.48, 5.85], [2.205, 9.547, 5.938], [0.645, 10.102, 5.782], [0.906, 2.618, 6.113], [0.977, 9.071, 8.749], [0.717, 1.18, 5.31], [4.897, 4.246, 10.026], [3.995, 2.358, 6.379], [5.842, 6.102, 6.417], [2.51, 2.918, 5.987], [4.596, 0.791, 8.761], [4.392, 0.922, 10.343], [0.59, 2.769, 7.733], [10.373, 3.712, 5.436], [2.31, 9.428, 10.912], [10.183, 8.895, 5.087], [7.156, 9.775, 13.75], [5.968, 1.93, 12.163], [4.679, 5.241, 12.478], [9.809, 4.744, 22.091], [4.551, 0.983, 20.294], [8.209, 4.872, 18.373], [2.525, 3.618, 18.076], [1.06, 0.609, 22.384], [6.309, 8.518, 23.481], [2.805, 3.271, 23.483], [6.309, 9.992, 22.092], [4.315, 8.675, 20.108], [9.801, 2.228, 19.807], [6.308, 2.019, 21.898], [4.517, 3.54, 19.737], [1.078, 3.461, 20.207], [4.557, 1.975, 23.856], [1.059, 1.98, 23.856], [2.824, 6.065, 18.561], [7.993, 10.289, 18.385], [9.809, 3.273, 23.483], [2.81, 9.994, 22.097], [9.703, 7.43, 19.833], [6.306, 3.27, 23.483], [8.793, 4.948, 16.232], [1.059, 7.228, 23.857], [9.812, 8.522, 23.485], [4.552, 10.087, 18.786], [2.809, 2.022, 21.898], [5.964, 8.126, 15.535], [4.558, 0.608, 22.383], [4.556, 5.856, 22.376], [9.165, 6.892, 16.173], [6.312, 7.268, 21.894], [0.859, 8.725, 19.504], [8.055, 1.975, 23.854], [1.264, 10.355, 18.329], [8.322, 5.969, 20.1], [2.825, 2.356, 19.786], [8.06, 7.225, 23.85], [1.058, 5.861, 22.38], [4.396, 4.696, 17.846], [1.055, 4.422, 23.91], [6.383, 4.057, 18.117], [2.894, 8.996, 18.041], [2.97, 0.964, 18.299], [4.557, 4.416, 23.904], [1.096, 4.861, 18.78], [1.012, 6.227, 20.313], [9.815, 2.024, 21.9], [2.81, 8.52, 23.483], [10.137, 6.367, 18.068], [6.252, 1.003, 18.351], [8.076, 3.383, 19.869], [8.432, 8.847, 19.551], [8.057, 4.417, 23.905], [4.393, 4.156, 15.992], [9.811, 9.994, 22.096], [9.943, 3.686, 18.261], [6.147, 9.078, 17.881], [6.308, 4.742, 22.091], [2.635, 7.701, 19.692], [1.103, 0.926, 20.16], [4.56, 7.223, 23.85], [2.808, 7.271, 21.896], [9.819, 7.274, 21.897], [5.016, 6.615, 17.511], [8.057, 5.856, 22.379], [8.92, 9.226, 16.716], [2.806, 4.744, 22.094], [8.058, 0.606, 22.383], [4.561, 9.665, 23.908], [8.057, 9.666, 23.909], [1.061, 9.67, 23.913], [6.29, 2.433, 19.765], [2.844, 7.569, 15.733], [2.093, 9.507, 13.216], [9.398, 5.134, 11.726], [2.669, 4.417, 14.485], [9.79, 0.85, 18.272], [1.183, 1.231, 10.197], [0.198, 8.008, 15.405], [7.56, 1.515, 15.161], [10.003, 2.696, 15.806], [8.068, 0.917, 20.214], [6.664, 4.101, 14.741], [5.018, 0.81, 15.359]]}, "structure_after_r2SCAN": {"cell_angstrom": [10.5, 10.5, 29.0], "elements": "Si Si Si O O Si O Si O O O O O Si O Si O Si O O O Si O O Si O O O O O Si Si Si O Si Si O Si O O O O Si O Si O O O O O Si Si O O O Si Si O O O Si O O Si O O O O O O O O O O Hf O Hf Hf Hf O O Hf O O O O O O Hf Hf O Hf Hf O O Hf Hf O O Hf Hf Hf O O O Hf O Hf O Hf Hf O O O O O Hf O O Hf O O O O O O O O O O Hf O O O O O Hf O O Hf O O O Hf Tl Tl Tl Tl O Tl O O Tl O Tl Tl", "tags": "011111111000010101011101111100100011001111100111110000000001000010010111211122221121122112212122121221212111221211121122111121211211222121222221111111111111", "positions_angstrom": [[6.223, 4.49, 6.456], [6.437, 4.492, 9.548], [7.437, 2.128, 11.31], [3.64, 2.962, 11.925], [7.632, 7.704, 17.392], [1.852, 5.97, 9.836], [1.119, 5.017, 8.807], [10.28, 10.24, 15.648], [0.884, 7.093, 10.58], [4.187, 0.811, 5.805], [7.568, 8.087, 5.907], [6.368, 3.982, 7.983], [7.666, 4.291, 5.708], [6.905, 8.676, 14.07], [9.73, 7.758, 7.388], [4.494, 1.545, 11.874], [4.166, 2.169, 7.999], [8.197, 0.995, 13.901], [9.373, 4.705, 7.642], [8.49, 1.934, 12.537], [6.059, 7.726, 13.062], [4.718, 7.065, 12.407], [4.89, 8.663, 6.26], [4.072, 0.575, 13.032], [6.253, 8.498, 17.085], [4.898, 7.312, 10.791], [6.954, 6.023, 9.912], [6.72, 9.022, 10.421], [3.679, 10.112, 8.098], [10.27, 10.38, 7.115], [7.23, 10.197, 9.38], [9.988, 9.17, 8.129], [6.169, 7.696, 6.716], [6.127, 0.39, 8.28], [6.232, 7.534, 9.906], [4.003, 4.435, 11.362], [9.416, 6.224, 5.358], [9.2, 7.764, 5.853], [9.96, 3.424, 10.079], [2.58, 5.093, 10.983], [3.39, 7.469, 13.154], [0.97, 11.111, 16.287], [1.852, 8.314, 9.888], [8.571, 9.499, 8.806], [10.389, 3.931, 8.654], [8.249, 7.892, 14.424], [7.714, 0.958, 10.255], [7.37, 3.553, 10.506], [2.764, 7.136, 9.13], [9.691, 10.947, 14.298], [9.216, 4.729, 6.012], [3.746, 9.859, 6.478], [6.428, 7.874, 8.339], [5.076, 3.48, 5.85], [2.205, 9.547, 5.938], [0.645, 10.102, 5.782], [0.906, 2.618, 6.113], [0.977, 9.071, 8.749], [0.717, 1.18, 5.31], [4.905, 4.334, 10.035], [3.995, 2.358, 6.379], [5.842, 6.102, 6.417], [2.51, 2.918, 5.987], [4.596, 0.791, 8.761], [4.399, 0.976, 10.333], [0.59, 2.769, 7.733], [10.373, 3.712, 5.436], [2.466, 9.406, 10.815], [10.183, 8.895, 5.087], [7.244, 10.182, 13.525], [6.024, 2.033, 12.07], [4.757, 5.369, 12.484], [9.898, 5.712, 22.03], [4.646, 1.922, 20.222], [8.284, 5.742, 18.375], [2.614, 4.541, 18.026], [1.149, 1.577, 22.323], [6.398, 9.486, 23.42], [2.894, 4.239, 23.422], [6.398, 10.959, 22.031], [4.407, 9.617, 20.04], [9.884, 3.12, 19.749], [6.397, 2.987, 21.837], [4.595, 4.474, 19.705], [1.179, 4.391, 20.184], [4.646, 2.942, 23.795], [1.148, 2.947, 23.795], [2.886, 6.992, 18.508], [8.087, 11.179, 18.296], [9.898, 4.241, 23.422], [2.899, 10.962, 22.037], [9.78, 8.348, 19.773], [6.395, 4.238, 23.422], [8.854, 5.694, 16.253], [1.148, 8.195, 23.796], [9.901, 9.49, 23.424], [4.653, 11.013, 18.719], [2.898, 2.99, 21.837], [6.045, 8.818, 15.474], [4.647, 1.575, 22.322], [4.645, 6.824, 22.316], [9.23, 7.621, 16.124], [6.401, 8.236, 21.833], [0.942, 9.645, 19.42], [8.143, 2.943, 23.794], [1.349, 11.264, 18.258], [8.395, 6.909, 20.063], [2.913, 3.282, 19.724], [8.149, 8.192, 23.789], [1.147, 6.829, 22.32], [4.464, 5.63, 17.821], [1.144, 5.389, 23.849], [6.452, 4.927, 18.065], [2.995, 9.907, 17.979], [3.052, 1.874, 18.238], [4.646, 5.384, 23.843], [1.169, 5.762, 18.754], [1.098, 7.172, 20.254], [9.904, 2.992, 21.839], [2.898, 9.488, 23.422], [10.184, 7.216, 18.041], [6.354, 1.905, 18.283], [8.153, 4.297, 19.853], [8.506, 9.765, 19.49], [8.146, 5.385, 23.845], [4.455, 5.27, 15.93], [9.9, 10.962, 22.036], [10.037, 4.56, 18.248], [6.248, 9.978, 17.765], [6.397, 5.709, 22.03], [2.723, 8.633, 19.639], [1.177, 1.855, 20.083], [4.649, 8.19, 23.789], [2.896, 8.239, 21.835], [9.908, 8.241, 21.836], [5.098, 7.56, 17.622], [8.146, 6.824, 22.318], [9.031, 9.992, 16.699], [2.894, 5.712, 22.034], [8.147, 1.574, 22.322], [4.65, 10.632, 23.847], [8.146, 10.634, 23.848], [1.15, 10.638, 23.852], [6.367, 3.347, 19.698], [2.989, 8.435, 15.891], [2.071, 9.64, 13.072], [9.472, 5.035, 11.793], [2.612, 5.389, 14.45], [9.882, 1.748, 18.167], [1.172, 1.259, 10.234], [0.303, 8.701, 15.426], [7.536, 1.862, 15.066], [9.964, 3.412, 15.772], [8.167, 1.835, 20.131], [6.644, 4.724, 14.888], [5.081, 1.235, 15.245]]}, "run_times": ["melt and quench of 2 cells with the learned potential PET-MAD, 64 runs (156 atoms): 1,839 to 5,260 s each on 4 vCPUs (AMD EPYC, Intel Xeon).", "r²SCAN relaxation, 122 runs (156 atoms): 89 to 1,435 s each on 16 vCPUs (AMD EPYC, Intel Xeon).", "HSE06 single point, 4 runs (156 atoms): 441 to 870 s each on 16 vCPUs (AMD EPYC, Intel Xeon)."]}